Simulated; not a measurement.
{"material": "Cu(111) on C(0001) (graphite structure)", "family": "metal films on covalent crystals", "design": {"metal": "Cu(111)", "substrate": "graphite(0001)"}, "interface": "Cu(111) on C(0001) (graphite structure)", "metal_structure": "fcc", "model": "A clean film on a clean face, at 0 K. It is strained to a common cell with at least six of its atoms to a layer, and never to a smaller one or a multiple of that, even where the two lattices match, so it usually meets the face at many different sites. The work of adhesion is the work to part them, or twice the metal's surface energy if that is less. The contact angle follows from it by the Young–Dupré equation.", "method": "r²SCAN+rVV10 with PAW at 450 eV, in the DFT code. The learned potential PET-MAD searched for the face's reconstruction and the film's placing, and DFT relaxed the lowest that it found, with the ceramic's lower half held and the film's outer layers rigid. There is no dipole correction. The ceramic's surface energy is for a slab 50 Å thick, with four times the layers of the one under the film and all its atoms free, by r²SCAN+rVV10, with its own PAW datasets and a smooth cutoff centred on 450 eV, with a dipole correction and 0.05 eV of smearing. A slab half as thick gives the same within 1%. Each material's crystal, the ceramic's surface energy, the metal's and an insulator's band edges were calculated once beforehand, and aren't among this design's timed runs. The crystals and edges are from the DFT code, and a surface energy whose method isn't given above is from the DFT code.", "check_against_measurements": {"summary": "This method failed its check. The work of adhesion was compared with published wetting, mostly read at second hand. Nearly all is of liquid drops, whose works were divided by 0.78, the median ratio of the liquids' measured tensions to the calculated surface energies. On 27 pairs, changes were 0.65 J/m² off, where 0.45 was allowed and predicting none gives 0.61, and the values were 0.7 J/m² too high on average, perhaps because the measured faces were oxidised. Changes of metal on one crystal were 0.44 off, against 0.70, and changes of crystal 0.92, against 0.36. The angle was not scored, and the height and the barrier are unchecked. Only six of the listed crystals were compared, and no film of Sb, Bi or a compound.", "properties": {}}, "caution": "Some of these results are doubtful; see the notes after them.", "work_of_adhesion_J_per_m2": 0.45, "work_to_part_J_per_m2": 0.45, "work_to_part_before_sides_relax_J_per_m2": 0.46, "work_to_part_by_PET_MAD_J_per_m2": -0.02, "given_back_as_sides_relax_J_per_m2": {"film": 0.0, "ceramic": 0.02}, "contact_angle_degrees": 139, "metal_surface_energy_J_per_m2": 1.85, "ceramic_surface_energy_mean_of_both_faces_J_per_m2": 0.22, "first_layer_above_highest_ceramic_atom_angstrom": 3.5, "first_layer_to_nearest_ceramic_atom": {"Cu–C": {"least_angstrom": 3.53, "mean_angstrom": 3.57, "film_atoms": 7, "film_atoms_near_the_least": 7, "near_means_within_angstrom": 0.35}}, "in_the_top_angstrom_of_a_cell_of_the_bare_face": "2 C", "area_angstrom2": 36.5, "film_principal_strains": [-0.0249, -0.0249], "angle_as_laid_between_film_shortest_in_plane_bond_and_face_shortest_repeat_degrees": 21.8, "k_mesh": [5, 5, 1], "structure_relaxed_by_PET_MAD": {"cell_angstrom": [[-6.138, 2.126, 0.0], [1.228, -6.379, 0.0], [0.0, 0.0, 31.395]], "elements": ["C", "C", "C", "C", "C", "C", "C", "C", "C", "C", "C", "C", "C", "C", "C", "C", "C", "C", "C", "C", "C", "C", "C", "C", "C", "C", "C", "C", "C", "C", "C", "C", "C", "C", "C", "C", "C", "C", "C", "C", "C", "C", "C", "C", "C", "C", "C", "C", "C", "C", "C", "C", "C", "C", "C", "C", "Cu", "Cu", "Cu", "Cu", "Cu", "Cu", "Cu", "Cu", "Cu", "Cu", "Cu", "Cu", "Cu", "Cu", "Cu", "Cu", "Cu", "Cu", "Cu", "Cu", "Cu", "Cu", "Cu", "Cu", "Cu", "Cu", "Cu", "Cu"], "positions_angstrom": [[-2.492, -4.269, 5.5], [-3.719, -2.143, 5.5], [-4.947, -0.017, 5.5], [-0.037, -4.269, 5.5], [-1.264, -2.143, 5.5], [-2.492, -0.017, 5.5], [-0.037, -0.017, 5.5], [-1.264, -3.561, 5.5], [-2.492, -1.434, 5.5], [-3.719, 0.692, 5.5], [-4.947, -1.434, 5.5], [-0.037, -1.434, 5.5], [-0.037, -5.687, 5.5], [-3.719, -3.561, 5.5], [-2.455, -4.252, 9.065], [-3.683, -2.126, 9.065], [-4.91, 0.0, 9.065], [-0.0, -4.252, 9.065], [-1.228, -2.126, 9.065], [-2.455, 0.0, 9.065], [0.0, 0.0, 9.065], [-2.455, -2.835, 9.065], [-3.683, -0.709, 9.065], [-4.91, 1.418, 9.065], [-0.0, -2.835, 9.065], [-1.228, -0.709, 9.065], [-1.228, -4.961, 9.065], [-4.91, -2.835, 9.065], [-2.443, -4.257, 12.705], [-3.67, -2.131, 12.705], [-4.898, -0.005, 12.705], [0.012, -4.257, 12.705], [-1.215, -2.131, 12.705], [-2.443, -0.005, 12.705], [0.012, -0.005, 12.705], [-1.215, -3.548, 12.706], [-2.443, -1.422, 12.705], [-3.67, 0.704, 12.706], [-4.898, -1.422, 12.705], [0.012, -1.422, 12.705], [0.012, -5.675, 12.705], [-3.67, -3.548, 12.705], [-2.415, -4.247, 16.386], [-3.643, -2.121, 16.386], [-4.87, 0.005, 16.387], [0.04, -4.247, 16.386], [-1.188, -2.121, 16.388], [-2.415, 0.005, 16.388], [-4.871, -4.247, 16.388], [-2.415, -2.83, 16.388], [-3.643, -0.704, 16.386], [-4.87, 1.423, 16.388], [0.04, -2.83, 16.386], [-1.188, -0.703, 16.387], [-1.188, -4.956, 16.388], [-4.87, -2.829, 16.386], [-5.622, -6.331, 19.67], [-7.551, -4.813, 19.668], [-9.48, -3.295, 19.674], [-5.272, -3.901, 19.669], [-5.972, -8.76, 19.676], [-7.904, -7.242, 19.672], [-3.693, -7.85, 19.68], [-5.096, -7.643, 21.757], [-7.025, -6.124, 21.754], [-8.954, -4.605, 21.756], [-4.746, -5.213, 21.754], [-6.675, -3.695, 21.754], [-7.376, -8.554, 21.755], [-3.167, -9.162, 21.756], [-4.573, -8.954, 23.84], [-6.502, -7.436, 23.84], [-8.431, -5.917, 23.84], [-4.222, -6.524, 23.84], [-6.151, -5.006, 23.84], [-8.08, -3.487, 23.84], [-3.871, -4.094, 23.84], [-5.625, -6.322, 25.895], [-7.554, -4.803, 25.895], [-9.483, -3.284, 25.895], [-5.274, -3.892, 25.895], [-5.976, -8.752, 25.895], [-7.904, -7.233, 25.895], [-3.696, -7.84, 25.895]]}, "structure_relaxed_by_DFT": {"cell_angstrom": [[-6.138, 2.126, 0.0], [1.228, -6.379, 0.0], [0.0, 0.0, 31.395]], "elements": ["C", "C", "C", "C", "C", "C", "C", "C", "C", "C", "C", "C", "C", "C", "C", "C", "C", "C", "C", "C", "C", "C", "C", "C", "C", "C", "C", "C", "C", "C", "C", "C", "C", "C", "C", "C", "C", "C", "C", "C", "C", "C", "C", "C", "C", "C", "C", "C", "C", "C", "C", "C", "C", "C", "C", "C", "Cu", "Cu", "Cu", "Cu", "Cu", "Cu", "Cu", "Cu", "Cu", "Cu", "Cu", "Cu", "Cu", "Cu", "Cu", "Cu", "Cu", "Cu", "Cu", "Cu", "Cu", "Cu", "Cu", "Cu", "Cu", "Cu", "Cu", "Cu"], "positions_angstrom": [[-2.492, -4.269, 5.5], [-3.719, -2.143, 5.5], [-4.947, -0.017, 5.5], [-0.037, -4.269, 5.5], [-1.264, -2.143, 5.5], [-2.492, -0.017, 5.5], [-0.037, -0.017, 5.5], [-1.264, -3.561, 5.5], [-2.492, -1.434, 5.5], [-3.719, 0.692, 5.5], [-4.947, -1.434, 5.5], [-0.037, -1.434, 5.5], [-0.037, -5.687, 5.5], [-3.719, -3.561, 5.5], [-2.455, -4.252, 9.065], [-3.683, -2.126, 9.065], [-4.91, 0.0, 9.065], [0.0, -4.252, 9.065], [-1.228, -2.126, 9.065], [-2.455, 0.0, 9.065], [0.0, 0.0, 9.065], [-2.455, -2.835, 9.065], [-3.683, -0.709, 9.065], [-4.91, 1.418, 9.065], [0.0, -2.835, 9.065], [-1.228, -0.709, 9.065], [-1.228, -4.961, 9.065], [-4.91, -2.835, 9.065], [-2.441, -4.256, 12.673], [-3.669, -2.13, 12.673], [-4.896, -0.004, 12.673], [0.014, -4.256, 12.673], [-1.214, -2.13, 12.673], [-2.441, -0.004, 12.673], [0.014, -0.004, 12.673], [-1.214, -3.547, 12.673], [-2.441, -1.421, 12.673], [-3.669, 0.705, 12.673], [-4.896, -1.421, 12.673], [0.014, -1.421, 12.673], [0.014, -5.673, 12.673], [-3.669, -3.547, 12.673], [-2.417, -4.248, 16.161], [-3.645, -2.122, 16.16], [-4.872, 0.004, 16.161], [0.038, -4.248, 16.16], [-1.19, -2.122, 16.161], [-2.417, 0.004, 16.161], [-4.872, -4.248, 16.161], [-2.417, -2.831, 16.161], [-3.645, -0.705, 16.161], [-4.872, 1.422, 16.161], [0.038, -2.831, 16.161], [-1.19, -0.705, 16.161], [-1.19, -4.957, 16.161], [-4.872, -2.831, 16.16], [-5.626, -6.327, 19.656], [-7.554, -4.807, 19.658], [-9.484, -3.289, 19.656], [-5.273, -3.897, 19.658], [-5.976, -8.757, 19.656], [-7.904, -7.237, 19.658], [-3.696, -7.846, 19.661], [-5.098, -7.642, 21.746], [-7.027, -6.123, 21.745], [-8.956, -4.604, 21.746], [-4.747, -5.212, 21.744], [-6.676, -3.693, 21.745], [-7.378, -8.553, 21.744], [-3.169, -9.161, 21.746], [-4.571, -8.957, 23.83], [-6.5, -7.438, 23.83], [-8.429, -5.92, 23.83], [-4.22, -6.527, 23.83], [-6.149, -5.008, 23.83], [-8.078, -3.49, 23.83], [-3.869, -4.097, 23.83], [-5.623, -6.324, 25.886], [-7.552, -4.806, 25.886], [-9.481, -3.287, 25.886], [-5.272, -3.895, 25.886], [-5.974, -8.754, 25.886], [-7.903, -7.236, 25.886], [-3.694, -7.843, 25.886]]}, "notes_on_the_results": {"warnings": ["The film lies on a thinner slab than the surface energy is for, and wasn't tried on a thicker one.", "PET-MAD has no long-range dispersion, and widens the gaps between this crystal's layers. The lowest is held 6% too wide. DFT may have stopped before the upper ones closed, so a rise of the whole top layer isn't the film's doing, and the work to part may be a little low.", "The film lies far from the ceramic, and its relaxation tested each atom's force but not the net pull on the film. So it may lie a little high, which would make the work to part a little low."]}, "run_times": ["search of a film's placings with PET-MAD (84 atoms): 67 s on 16 vCPUs (AMD EPYC).", "r²SCAN+rVV10 relaxation of a slab, 5 runs (28 to 84 atoms): 31 to 163 s each on 16 vCPUs (AMD EPYC, Intel Xeon)."]}